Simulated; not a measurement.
{"material": "Ba₀.₅Sr₀.₅HfO₃/BaZrO₃ on Ba₀.₅Sr₀.₅HfO₃(001)", "family": "junctions of perovskite oxides", "design": {"substrate": "Ba0.5Sr0.5HfO3", "face": "001", "first": "Ba0.5Sr0.5HfO3", "second": "BaZrO3"}, "junction": "Ba₀.₅Sr₀.₅HfO₃/BaZrO₃ on Ba₀.₅Sr₀.₅HfO₃(001)", "structure": "perovskite", "substrate": "Ba₀.₅Sr₀.₅HfO₃", "face": "(001)", "method": {"program": "dft", "version": "0.2.0 for most permittivities and relaxations of superlattices", "settings": "PAW at 520 eV. Each layer is relaxed in r²SCAN as a strained bulk crystal. Its band edges are those of a dielectric-dependent hybrid, which is PBE0 with its share of exact exchange set once to the inverse of the layer's electronic permittivity in r²SCAN. r²SCAN adds the shifts from a finer k-mesh and from spin–orbit coupling. The potentials at the atoms of an r²SCAN superlattice line up the two layers, whose middles are held while the interfaces relax, and the barriers are the mean of its two interfaces'."}, "check_against_measurements": {"summary": "The barrier for holes was compared with five measured junctions (Schafranek et al., 2011; Treske et al., 2015; Baniecki et al., 2017; Kim et al., 2019; Hoffmann et al., 2026), which are too few for a verdict. Two of the five are photoemission values that their authors think 0.3 and 0.4 eV too small, and two more junctions were left out since laboratories disagree. Its mean error was 0.58 eV in a value, more than the measured values' mean size of 0.34 eV, and 0.43 eV in a change between two junctions, which beats predicting no change (0.73 eV) only through one of the five. Two barriers calculated as 1.1 eV were measured as 0.16 and 0.30 eV, and one calculated as −0.54 eV as 0.15 eV. HSE06, which hadn't been chosen beforehand, did better on the same five, with 0.37 eV in a value and 0.16 eV in a change. The barrier for electrons did worse than predicting no change, with a mean error of 1.2 eV on six junctions, whose values were derived from valence offsets and gaps, or from tunnelling fits that their authors call underestimates (Kim et al., 2017 and 2019; Cho et al., 2021). Alloys and the gaps are unchecked.", "properties": {"barrier for holes": {"bar": "missed, with too few cases, an error in a change of 0.43 eV, against a bar of 0.35 and 0.73 for predicting no change, and an error in a value of 0.58 eV, against a bar of 0.17", "least_change_taken_as_resolved": "0.75 eV"}}, "failed": {"barrier for electrons": "an error in a change of 0.83 eV, against a bar of 0.13 and 0.27 for predicting no change"}}, "warnings": "An alloy is one small ordered cell, the interfaces are undoped, and the atoms don't vibrate. Whether a layer could be grown, or would relax its strain, separate or take another structure, is untested. Each bulk layer keeps a centre of inversion, so a ferroelectric is calculated unpolarised. The superlattice's free planes can polarise. In five junctions with a titanate, barring their moves in the plane changed the r²SCAN line-up by up to 0.05 eV. Relaxed in the DFT code's r²SCAN, eleven alloys' lattice constants lay from 0.1% below to 0.8% above the interpolated ones, so an alloy's strains can be out by that much. Two B cations in equal amounts are in rock-salt order, whose gap may be far from a random alloy's. The layers share an AO plane at one interface and a BO₂ plane at the other, and the barriers are the mean of the two. Those planes leave no charge even where the cations' valences differ, so any electron gas is left out.", "definitions": "The barrier for electrons is the second layer's conduction edge less the first's, and that for holes is the first's valence edge less the second's. Of the four methods, the last is the result, and the only one that the check against measurements speaks of. The substrate only sets the lattice in the plane. Strain is positive under tension, against a lattice that in an alloy is interpolated linearly between calculated ones.", "barriers_from_the_first_layer_into_the_second_eV": {"r²SCAN": {"electrons": -0.591, "holes": -0.011}, "HSE06": {"electrons": -0.639, "holes": 0.007}, "dielectric-dependent hybrid": {"electrons": -0.689, "holes": -0.081}, "that hybrid with spin–orbit coupling": {"electrons": -0.654, "holes": -0.084}}, "calculated_alignment": "between straddling and staggered, as one barrier is under 0.1 eV", "layers": [{"material": "Ba₀.₅Sr₀.₅HfO₃", "is_an_ordered_model_of_an_alloy": true, "strains_along_the_cell_vectors_in_the_plane_percent": [0.0, 0.0], "principal_strains_in_the_plane_percent": [0.0, 0.0], "strain_along_the_growth_percent": 0.06, "mean_bonds_A": {"Hf–O": 2.083}, "mean_B_O_B_angles_degrees": {"in the plane": 167.6, "across the plane": 164.3}, "electronic_permittivity_r2scan": 4.21, "share_of_exact_exchange": 0.237, "orbitals_of_the_edges_r2scan": {"valence": {"O 2p": 0.997}, "conduction": {"O 2p": 0.016, "Hf 5d": 0.984}}, "gap_eV": {"r²SCAN": 4.418, "HSE06": 5.423, "dielectric-dependent hybrid": 6.058, "that hybrid with spin–orbit coupling": 6.0}, "structure_before_relaxing_A": {"symbols": ["O", "O", "O", "O", "O", "O", "O", "O", "O", "O", "O", "O", "Hf", "Hf", "Hf", "Hf", "Ba", "Sr", "Ba", "Sr"], "cell": [[5.844, 0.0, 0.0], [0.0, 5.844, 0.0], [0.0, 0.0, 8.264]], "positions": [[1.3149, 1.6071, -0.206617], [4.2369, 1.3149, 0.206617], [1.6071, 4.5291, -0.206617], [4.5291, 4.2369, 0.206617], [0.292177, 0.0, 2.066], [2.629823, 2.922, 2.066], [1.3149, 1.6071, 4.338617], [4.2369, 1.3149, 3.925383], [1.6071, 4.5291, 4.338617], [4.5291, 4.2369, 3.925383], [-0.292177, 0.0, 6.198], [3.214177, 2.922, 6.198], [0.0, 0.0, 0.0], [2.922, 2.922, 0.0], [0.0, 0.0, 4.132], [2.922, 2.922, 4.132], [2.922, 0.0, 2.066], [0.0, 2.922, 2.066], [2.922, 0.0, 6.198], [0.0, 2.922, 6.198]]}, "structure_after_relaxing_A": {"symbols": ["O", "O", "O", "O", "O", "O", "O", "O", "O", "O", "O", "O", "Hf", "Hf", "Hf", "Hf", "Ba", "Sr", "Ba", "Sr"], "cell": [[5.844, 0.0, 0.0], [0.0, 5.844, 0.0], [0.0, 0.0, 8.269036]], "positions": [[1.339058, 1.582951, 7.994732], [4.294497, 1.372496, 0.001668], [1.549503, 4.471504, 8.267368], [4.504942, 4.261049, 0.274304], [0.161336, 0.234651, 2.067259], [2.685296, 2.762743, 2.067259], [1.339058, 1.582951, 4.408822], [4.294497, 1.372496, 4.13285], [1.549503, 4.471504, 4.136186], [4.504942, 4.261049, 3.860214], [5.682664, -0.234651, 6.201777], [3.158704, 3.081257, 6.201777], [-0.0, -0.0, 0.0], [2.922, 2.922, 0.0], [-0.0, -0.0, 4.134518], [2.922, 2.922, 4.134518], [2.949366, -0.027577, 2.067259], [0.038569, 2.882416, 2.067259], [2.894634, 0.027577, 6.201777], [-0.038569, 2.961584, 6.201777]]}}, {"material": "BaZrO₃", "is_an_ordered_model_of_an_alloy": false, "strains_along_the_cell_vectors_in_the_plane_percent": [-1.73, -1.73], "principal_strains_in_the_plane_percent": [-1.73, -1.73], "strain_along_the_growth_percent": 1.13, "mean_bonds_A": {"Zr–O": 2.094}, "mean_B_O_B_angles_degrees": {"in the plane": 168.1, "across the plane": 180.0}, "electronic_permittivity_r2scan": 4.5, "share_of_exact_exchange": 0.222, "orbitals_of_the_edges_r2scan": {"valence": {"O 2p": 0.99}, "conduction": {"O 2p": 0.009, "Zr 4d": 0.991}}, "gap_eV": {"r²SCAN": 3.816, "HSE06": 4.79, "dielectric-dependent hybrid": 5.288, "that hybrid with spin–orbit coupling": 5.262}, "structure_before_relaxing_A": {"symbols": ["O", "O", "O", "O", "O", "O", "O", "O", "O", "O", "O", "O", "Zr", "Zr", "Zr", "Zr", "Ba", "Ba", "Ba", "Ba"], "cell": [[5.844, 0.0, 0.0], [0.0, 5.844, 0.0], [0.0, 0.0, 8.498624]], "positions": [[1.3149, 1.6071, -0.212474], [4.2369, 1.3149, 0.212474], [1.6071, 4.5291, -0.212474], [4.5291, 4.2369, 0.212474], [0.292189, 0.0, 2.124656], [2.629811, 2.922, 2.124656], [1.6071, 1.3149, 4.461786], [4.5291, 1.6071, 4.036838], [1.3149, 4.2369, 4.461786], [4.2369, 4.5291, 4.036838], [-0.292189, 0.0, 6.373968], [3.214189, 2.922, 6.373968], [0.0, 0.0, 0.0], [2.922, 2.922, 0.0], [0.0, 0.0, 4.249312], [2.922, 2.922, 4.249312], [2.922, 0.0, 2.124656], [0.0, 2.922, 2.124656], [2.922, 0.0, 6.373968], [0.0, 2.922, 6.373968]]}, "structure_after_relaxing_A": {"symbols": ["O", "O", "O", "O", "O", "O", "O", "O", "O", "O", "O", "O", "Zr", "Zr", "Zr", "Zr", "Ba", "Ba", "Ba", "Ba"], "cell": [[5.844, 0.0, 0.0], [0.0, 5.844, 0.0], [0.0, 6e-05, 8.505109]], "positions": [[1.308294, 1.613778, 8.50529], [4.230294, 1.308282, -0.000181], [1.613706, 4.535778, 8.50529], [4.535706, 4.230282, -0.000181], [-0.000124, 1.5e-05, 2.126277], [2.922124, 2.922015, 2.126277], [1.613706, 1.308312, 4.252374], [4.535706, 1.613748, 4.252735], [1.308294, 4.230312, 4.252374], [4.230294, 4.535748, 4.252735], [5.844124, 4.5e-05, 6.378832], [2.921876, 2.922045, 6.378832], [0.0, -0.0, -0.0], [2.922, 2.922, 0.0], [0.0, 3e-05, 4.252555], [2.922, 2.92203, 4.252555], [2.922049, 1.5e-05, 2.126277], [-4.9e-05, 2.922015, 2.126277], [2.921951, 4.5e-05, 6.378832], [4.9e-05, 2.922045, 6.378832]]}}], "superlattice": {"thicknesses_A": {"Ba₀.₅Sr₀.₅HfO₃": 22.7, "BaZrO₃": 27.6}, "atoms_held": [1, 3, 6, 8, 11, 14, 17, 20, 23, 26, 29, 31, 34, 36, 39, 42, 45, 48, 51, 53, 56, 59, 63, 66, 70, 73, 76, 79, 82, 85, 89, 92, 95, 98, 102, 105, 108, 111, 115, 118], "structure_before_relaxing_A": {"symbols": ["O", "O", "O", "O", "O", "O", "O", "O", "O", "O", "O", "O", "O", "O", "O", "O", "O", "O", "O", "O", "O", "O", "O", "O", "O", "O", "O", "O", "O", "O", "O", "O", "O", "Hf", "Hf", "Hf", "Hf", "Hf", "Hf", "Hf", "Hf", "Hf", "Hf", "Hf", "Ba", "Ba", "Ba", "Sr", "Sr", "Sr", "Ba", "Ba", "Sr", "Sr", "Sr", "O", "O", "O", "O", "O", "O", "O", "O", "O", "O", "O", "O", "O", "O", "O", "O", "O", "O", "O", "O", "O", "O", "O", "O", "O", "O", "O", "O", "O", "O", "O", "O", "O", "O", "O", "O", "O", "O", "O", "Zr", "Zr", "Zr", "Zr", "Zr", "Zr", "Zr", "Zr", "Zr", "Zr", "Zr", "Zr", "Zr", "Ba", "Ba", "Ba", "Ba", "Ba", "Ba", "Ba", "Ba", "Ba", "Ba", "Ba", "Ba", "Ba"], "cell": [[5.844, 0.0, 0.0], [0.0, 5.844, 0.0], [0.0, 0.000195, 50.381453]], "positions": [[1.339058, 1.583146, 50.107149], [1.339058, 1.582951, 7.994732], [1.339058, 1.582951, 16.263768], [4.294497, 1.372496, 8.270704], [4.294497, 1.372496, 16.53974], [1.549503, 4.471699, 50.379785], [1.549503, 4.471504, 8.267368], [1.549503, 4.471504, 16.536404], [4.504942, 4.261049, 8.54334], [4.504942, 4.261049, 16.812376], [0.161336, 0.234651, 2.067259], [0.161336, 0.234651, 10.336295], [0.161336, 0.234651, 18.605331], [2.685296, 2.762743, 2.067259], [2.685296, 2.762743, 10.336295], [2.685296, 2.762743, 18.605331], [1.339058, 1.582951, 4.408822], [1.339058, 1.582951, 12.677858], [1.339058, 1.582951, 20.946894], [4.294497, 1.372496, 4.13285], [4.294497, 1.372496, 12.401886], [4.294497, 1.372496, 20.670922], [1.549503, 4.471504, 4.136186], [1.549503, 4.471504, 12.405222], [1.549503, 4.471504, 20.674258], [4.504942, 4.261049, 3.860214], [4.504942, 4.261049, 12.12925], [4.504942, 4.261049, 20.398286], [5.682664, 5.609349, 6.201777], [5.682664, 5.609349, 14.470813], [3.158704, 3.081257, 6.201777], [3.158704, 3.081257, 14.470813], [3.158704, 3.081257, 22.739849], [0.0, 0.0, -0.0], [0.0, 5.844, 8.269036], [0.0, 5.844, 16.538072], [2.922, 2.922, 8.269036], [2.922, 2.922, 16.538072], [0.0, 5.844, 4.134518], [0.0, 5.844, 12.403554], [0.0, 5.844, 20.67259], [2.922, 2.922, 4.134518], [2.922, 2.922, 12.403554], [2.922, 2.922, 20.67259], [2.949366, 5.816423, 2.067259], [2.949366, 5.816423, 10.336295], [2.949366, 5.816423, 18.605331], [0.038569, 2.882416, 2.067259], [0.038569, 2.882416, 10.336295], [0.038569, 2.882416, 18.605331], [2.894634, 0.027577, 6.201777], [2.894634, 0.027577, 14.470813], [5.805431, 2.961584, 6.201777], [5.805431, 2.961584, 14.470813], [5.805431, 2.961584, 22.739849], [1.308294, 1.613733, 24.866307], [1.308294, 1.613793, 33.371416], [1.308294, 1.613853, 41.876525], [4.230294, 1.308297, 24.865945], [4.230294, 1.308357, 33.371054], [4.230294, 1.308417, 41.876163], [4.230294, 1.308477, 50.381272], [1.613706, 4.535733, 24.866307], [1.613706, 4.535793, 33.371416], [1.613706, 4.535853, 41.876525], [4.535706, 4.230297, 24.865945], [4.535706, 4.230357, 33.371054], [4.535706, 4.230417, 41.876163], [4.535706, 4.230477, 50.381272], [5.843876, 5.84403, 26.992403], [5.843876, 5.84409, 35.497512], [5.843876, 5.84415, 44.002621], [2.922124, 2.92203, 26.992403], [2.922124, 2.92209, 35.497512], [2.922124, 2.92215, 44.002621], [1.613706, 1.308327, 29.1185], [1.613706, 1.308387, 37.623609], [1.613706, 1.308447, 46.128718], [4.535706, 1.613763, 29.118861], [4.535706, 1.613823, 37.62397], [4.535706, 1.613883, 46.129079], [1.308294, 4.230327, 29.1185], [1.308294, 4.230387, 37.623609], [1.308294, 4.230447, 46.128718], [4.230294, 4.535763, 29.118861], [4.230294, 4.535823, 37.62397], [4.230294, 4.535883, 46.129079], [0.000124, 5.844, 22.739849], [0.000124, 5.84406, 31.244958], [0.000124, 5.84412, 39.750067], [0.000124, 5.84418, 48.255176], [2.921876, 2.92206, 31.244958], [2.921876, 2.92212, 39.750067], [2.921876, 2.92218, 48.255176], [0.0, 5.844015, 24.866126], [0.0, 5.844075, 33.371235], [0.0, 5.844135, 41.876344], [2.922, 2.922015, 24.866126], [2.922, 2.922075, 33.371235], [2.922, 2.922135, 41.876344], [2.922, 2.922, -0.0], [0.0, 5.844045, 29.118681], [0.0, 5.844105, 37.62379], [0.0, 5.844165, 46.128899], [2.922, 2.922045, 29.118681], [2.922, 2.922105, 37.62379], [2.922, 2.922165, 46.128899], [2.922049, 5.84403, 26.992403], [2.922049, 5.84409, 35.497512], [2.922049, 5.84415, 44.002621], [5.843951, 2.92203, 26.992403], [5.843951, 2.92209, 35.497512], [5.843951, 2.92215, 44.002621], [2.921951, 5.844, 22.739849], [2.921951, 5.84406, 31.244958], [2.921951, 5.84412, 39.750067], [2.921951, 5.84418, 48.255176], [4.9e-05, 2.92206, 31.244958], [4.9e-05, 2.92212, 39.750067], [4.9e-05, 2.92218, 48.255176]]}, "structure_after_relaxing_A": {"symbols": ["O", "O", "O", "O", "O", "O", "O", "O", "O", "O", "O", "O", "O", "O", "O", "O", "O", "O", "O", "O", "O", "O", "O", "O", "O", "O", "O", "O", "O", "O", "O", "O", "O", "Hf", "Hf", "Hf", "Hf", "Hf", "Hf", "Hf", "Hf", "Hf", "Hf", "Hf", "Ba", "Ba", "Ba", "Sr", "Sr", "Sr", "Ba", "Ba", "Sr", "Sr", "Sr", "O", "O", "O", "O", "O", "O", "O", "O", "O", "O", "O", "O", "O", "O", "O", "O", "O", "O", "O", "O", "O", "O", "O", "O", "O", "O", "O", "O", "O", "O", "O", "O", "O", "O", "O", "O", "O", "O", "O", "Zr", "Zr", "Zr", "Zr", "Zr", "Zr", "Zr", "Zr", "Zr", "Zr", "Zr", "Zr", "Zr", "Ba", "Ba", "Ba", "Ba", "Ba", "Ba", "Ba", "Ba", "Ba", "Ba", "Ba", "Ba", "Ba"], "cell": [[5.844, 0.0, 0.0], [0.0, 5.844, 0.0], [0.0, 0.000195, 50.381453]], "positions": [[1.333764, 1.576515, 50.236211], [1.339058, 1.582951, 7.994732], [1.336616, 1.586, 16.272056], [4.294497, 1.372496, 8.270704], [4.291187, 1.371617, 16.541959], [1.593075, 4.504877, 50.348205], [1.549503, 4.471504, 8.267368], [1.5517, 4.476282, 16.537441], [4.504942, 4.261049, 8.54334], [4.506445, 4.260374, 16.813454], [0.125145, 0.191052, 2.059935], [0.161336, 0.234651, 10.336295], [0.15202, 0.230956, 18.610645], [2.725679, 2.792802, 2.069644], [2.685296, 2.762743, 10.336295], [2.693483, 2.778106, 18.6108], [1.327613, 1.593074, 4.376778], [1.339058, 1.582951, 12.677858], [1.323612, 1.606241, 20.929393], [4.2832, 1.350405, 4.13388], [4.294497, 1.372496, 12.401886], [4.285607, 1.377638, 20.678897], [1.57003, 4.481596, 4.13388], [1.549503, 4.471504, 12.405222], [1.557112, 4.493089, 20.685001], [4.529641, 4.235509, 3.882074], [4.504942, 4.261049, 12.12925], [4.510718, 4.263724, 20.444462], [5.690719, 5.611632, 6.201088], [5.682664, 5.609349, 14.470813], [3.155196, 3.074024, 6.203093], [3.158704, 3.081257, 14.470813], [3.116743, 3.046681, 22.756656], [0.016375, -0.008548, -0.015902], [0.0, 5.844, 8.269036], [-0.001615, 5.844549, 16.540621], [2.922, 2.922, 8.269036], [2.92128, 2.924105, 16.540487], [0.001703, 5.834457, 4.132062], [0.0, 5.844, 12.403554], [-0.001702, 5.856804, 20.682272], [2.932201, 2.920137, 4.136256], [2.922, 2.922, 12.403554], [2.91083, 2.926199, 20.682587], [2.955894, 5.81111, 2.05002], [2.949366, 5.816423, 10.336295], [2.947669, 5.817529, 18.61334], [0.061227, 2.865832, 2.075278], [0.038569, 2.882416, 10.336295], [0.033336, 2.883431, 18.615179], [2.89476, 0.027666, 6.200701], [2.894634, 0.027577, 14.470813], [5.806746, 2.960879, 6.199021], [5.805431, 2.961584, 14.470813], [5.780698, 2.985265, 22.739678], [1.257704, 1.67237, 24.643895], [1.308294, 1.613793, 33.371416], [1.30456, 1.617169, 41.859435], [4.202549, 1.297655, 24.88389], [4.230294, 1.308357, 33.371054], [4.229316, 1.309185, 41.874703], [4.267854, 1.315044, 50.344573], [1.634147, 4.573538, 24.879028], [1.613706, 4.535793, 33.371416], [1.612278, 4.536294, 41.875763], [4.563212, 4.210316, 24.958334], [4.535706, 4.230357, 33.371054], [4.531575, 4.234301, 41.892156], [4.554533, 4.221486, 50.57052], [5.902886, 5.911416, 26.982924], [5.843876, 5.84409, 35.497512], [5.868469, 5.867115, 44.002272], [2.859453, 2.871323, 26.982241], [2.922124, 2.92209, 35.497512], [2.899893, 2.895839, 43.99941], [1.618703, 1.305316, 29.16349], [1.613706, 1.308387, 37.623609], [1.5974, 1.323363, 46.19032], [4.533193, 1.607805, 29.114036], [4.535706, 1.613823, 37.62397], [4.525114, 1.603744, 46.125905], [1.31598, 4.234555, 29.115176], [1.308294, 4.230387, 37.623609], [1.316552, 4.240065, 46.122949], [4.244802, 4.523063, 29.064429], [4.230294, 4.535823, 37.62397], [4.232855, 4.532819, 46.060604], [-0.121216, 5.662274, 22.756504], [-0.014011, 5.832786, 31.241727], [0.000124, 5.84412, 39.750067], [-0.065309, 5.767324, 48.257253], [2.934512, 2.93719, 31.241571], [2.921876, 2.92212, 39.750067], [2.994216, 2.988491, 48.245088], [-0.013348, 5.852364, 24.852493], [0.0, 5.844075, 33.371235], [0.000924, 5.846978, 41.876481], [2.917088, 2.938903, 24.852424], [2.922, 2.922075, 33.371235], [2.919043, 2.920874, 41.874807], [2.930469, 2.905213, -0.01685], [0.007833, 5.848093, 29.112547], [0.0, 5.844105, 37.62379], [-0.005403, 5.839196, 46.129186], [2.919457, 2.915895, 29.11276], [2.922, 2.922105, 37.62379], [2.925998, 2.926821, 46.12344], [2.929774, 5.836201, 27.000565], [2.922049, 5.84409, 35.497512], [2.918466, 5.847199, 43.999532], [5.841844, 2.923528, 26.98002], [5.843951, 2.92209, 35.497512], [5.841484, 2.924114, 44.002193], [2.888212, 5.878915, 22.768617], [2.928128, 5.838949, 31.24329], [2.921951, 5.84412, 39.750067], [2.918831, 5.847891, 48.239443], [0.00188, 2.921429, 31.240669], [4.9e-05, 2.92212, 39.750067], [0.006362, 2.916877, 48.255192]]}}, "run_times": ["r²SCAN relaxation of a strained layer in the DFT code, 4 runs (20 atoms): 42 to 240 s each on 16 vCPUs (AMD EPYC, Intel Xeon).", "r²SCAN bands and permittivity of a strained layer in the DFT code, 2 runs (20 atoms): 123 to 166 s each on 16 vCPUs (AMD EPYC, Intel Xeon).", "r²SCAN, HSE06, dielectric-dependent hybrid and spin–orbit levels of a strained layer in the DFT code, 2 runs (20 atoms): 214 to 259 s each on 16 vCPUs (AMD EPYC, Intel Xeon).", "r²SCAN relaxation of the superlattice (120 atoms): 415 s on 16 vCPUs (Intel Xeon)."]}